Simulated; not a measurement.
{"formula": "ScGeTe3", "space_group": "P2_1/m", "property": "optical response and colour of a metal", "method": {"name": "r²SCAN+rVV10", "program": "dft", "known_error": "In our tests on 21 metals, its reflectance near 633 nm missed the measured one by 4 percentage points in the median, but by 19 to 28 in copper, TiN and AuAl₂, and in an earlier test by 38 in VN."}, "notes": ["The spectrum is that of independent particles, without local fields or spin–orbit coupling. The free electrons' damping isn't calculated, but taken as 0.1 eV. The transitions between bands are smeared by 0.1 eV, and their lifetimes, which would smooth peaks and dips, are left out.", "A reflectance is a flat surface's at normal incidence, and the colour is that of its mirror reflection in daylight. They and ε are means over polarisations. The film is free-standing and has that mean ε, and the sunlight is AM1.5G. The sphere is far smaller than the wavelength, and a value for a range is a mean over photon energy.", "The lowest plasmon is taken as the first energy at which ε₁ rises through zero with an ε₂ under 2, or under 5 if that zero is sharp. The strongest peak of energy loss can lie far higher. Over 8 eV ε₁ often grazes zero, so the plasmon can be many eV wide, and another zero could have counted. Its energy hasn't been tested against measurement."], "structure": {"cell": {"a": 6.945, "b": 4.152, "c": 10.236, "beta": 98.31}, "sites": [["Sc", "2e", 0.1151, 0.25, 0.1498], ["Ge", "2e", 0.2927, 0.25, 0.5372], ["Te", "2e", 0.5182, 0.25, 0.3152], ["Te", "2e", 0.7396, 0.25, 0.0017], ["Te", "2e", 0.9542, 0.25, 0.6562]], "relaxed_in": "r²SCAN+rVV10", "starting_structure": "a calculated one from the Alexandria database"}, "values": {"unscreened_plasma_energy_of_free_electrons_eV": 2.1, "least_unscreened_plasma_energy_over_polarisations_eV": 1.43, "polarisation_of_plasmon_and_onset": "in the direction in which the crystal conducts best", "lowest_plasmon_eV": 16.59, "interband_onset_eV": null, "reflectance_percent": {"450 nm": 46, "550 nm": 45, "633 nm": 43, "650 nm": 43}, "permittivity_at_633_nm": {"ε1": 13, "ε2": 11}, "interband_ε2": {"0.5 eV": 10, "0.75 eV": 21, "1 eV": 10, "1.25 eV": 11, "1.5 eV": 10, "2 eV": 12, "3 eV": 16, "5 eV": 8.1}, "colour_CIELAB": {"L*": 72, "a*": -1, "b*": -2, "C*": 2}, "sunlight_absorbed_by_an_opaque_piece_percent": 57, "daylight_through_a_10_nm_film_percent": 28, "width_of_hyperbolic_range_eV": 0.0, "absorption_of_a_small_sphere_in_water_um2_per_um3": {"400 to 700 nm": 11, "700 to 1350 nm": 4.1}, "mean_interband_ε2_from_800_to_2500_nm": 13}, "ground_state": {"method": "r²SCAN+rVV10", "program": "dft", "energy_above_hull_meV_per_atom": 100, "magnetic_order": "none"}, "notes_on_the_results": {"notes": ["The free electrons' plasma energy is 2.10 eV (2.7 at 26° from a, 1.9 along b and 1.4 at 35° from c). The plasmon is given for light polarised in the direction in which the crystal conducts best. That polarisation's ε₁ first rises through zero at 0.46 eV, but with an ε₂ of 24 that is too damped to count as a plasmon. The lowest zero that is sharp, or has little loss, is the plasmon at 16.59 eV.", "Up to 8 eV, the mean ε₂ of the transitions between bands has local peaks of 21 at 0.7 eV and 16 at 2.6 eV. For light polarised in the direction in which the crystal conducts best, the ε₂ of the transitions between bands is already over 1 at 0.3 eV, the lowest energy that is looked at, so no onset is given. A clear window, in which it stays under 1 just above the plasmon, is looked for only where the plasmon lies under 5 eV.", "At 633 nm, depending on the polarisation, the reflectance runs from 41 to 43%, a contrast of 2 points.", "The absorption of a small sphere of it in water has no strong, clear peak between 0.5 and 5 eV, but rises to 66 μm² per μm³ by 5 eV. The sphere's plasmon needs ε₁ near −3.5 and a small ε₂.", "From 3.73 eV to 4.28 eV, ε₁ is negative for one polarisation and positive for another, and that is the widest of several such stretches. But to count as hyperbolic it has to be larger in size than ε₂ in both, and no such range is 0.05 eV wide. Within that stretch it comes nearest at 4.08 eV, where ε is −2.9 + 16i at 41° from c and 1.1 + 11i at 32° from a."]}, "run_times": {"this_property": ["r²SCAN+rVV10 single point with independent-particle optics (10 atoms, 210 k-points, 105-point k-mesh for the optics, 164 bands, k·p interpolation between the k-points): 36 s on 16 vCPUs (AMD EPYC)."]}}